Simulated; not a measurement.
{"formula": "In2Si2O7", "space_group": "Fd-3m", "property": "Seebeck coefficient against doping and temperature", "of": {"carriers": "electrons"}, "method": {"name": "Boltzmann equation at a constant relaxation time, on r²SCAN's bands with spin–orbit coupling", "program": "The DFT code and BoltzTraP2 26.3.1"}, "notes": ["BoltzTraP2 interpolated the bands from 64 k-points that symmetry leaves distinct, and misses further points near the edges by about 2 meV.", "Each mass is that of one parabolic band with as many electrons and the same conductivity or Seebeck coefficient.", "While one sign of carrier conducts, the coefficient depends on how the relaxation time changes with energy, and not on its length. The second set of values has scattering in proportion to the density of states, which in doped crystals missed measurements by more, nearly always falling short, and sometimes had the wrong sign.", "The highest power factor is sought among the dopings of 10¹⁷ to 10²¹ per cm³ that give the coefficient the carriers' own sign, and leave the Fermi level within 0.5 eV of the gap.", "Doping only moves the Fermi level in the static crystal's bands, which is crude at 10²¹ per cm³. Phonon drag and polarons are left out, and whether the crystal can be so doped or so heated isn't calculated.", "The remaining notes are on the crystal's structure and ground state.", "A real form can lie above another if it is made at high pressure or temperature. DFT can also misrank two forms, as r²SCAN puts rutile above anatase, and hcp Co above bcc.", "The gap in r²SCAN is typically 20 to 30% too narrow, by our tests."], "caution": "Some of these results are doubtful; see the notes after them.", "structure": {"origin_choice": 2, "cell": {"a": 9.432}, "sites": [["In", "16c", 0, 0, 0], ["Si", "16d", 0.5, 0.5, 0.5], ["O", "8a", 0.125, 0.125, 0.125], ["O", "48f", 0.4289, 0.125, 0.125]], "relaxed_in": "r²SCAN", "starting_structure": "a measured one from the Crystallography Open Database"}, "values": {"net_doping_per_cm3": [1e+18, 1e+19, 1e+20, 1e+21], "seebeck_coefficient_microvolt_per_K": {"300 K": [-342, -159, -44, null], "600 K": [-433, -240, -85, null], "900 K": [-487, -292, -120, null]}, "seebeck_coefficient_with_scattering_by_density_of_states_microvolt_per_K": {"300 K": [-293, -120, -25, null], "600 K": [-382, -193, -52, null], "900 K": [-434, -240, -78, null]}, "conductivity_over_relaxation_time_1e18_per_ohm_m_s": {"300 K": [0.089, 0.88, 8.0, null], "600 K": [0.086, 0.85, 7.9, null], "900 K": [0.083, 0.82, 7.7, null]}, "fermi_level_above_the_conduction_band_bottom_eV": {"300 K": [-0.04, 0.04, 0.24, null], "600 K": [-0.13, 0.0, 0.23, null], "900 K": [-0.25, -0.06, 0.21, null]}, "conductivity_mass_in_electron_masses": {"300 K": [0.32, 0.32, 0.35, null], "600 K": [0.33, 0.33, 0.36, null], "900 K": [0.34, 0.34, 0.37, null]}, "seebeck_mass_in_electron_masses": {"300 K": [0.31, 0.31, 0.32, null], "600 K": [0.31, 0.31, 0.32, null], "900 K": [0.32, 0.32, 0.33, null]}, "highest_power_factor_over_relaxation_time_1e10_W_per_m_K2_s": {"300 K": 2.3, "600 K": 6.3, "900 K": 11}, "doping_at_that_power_factor_per_cm3": {"300 K": 1e+19, "600 K": 4e+19, "900 K": 8e+19}, "seebeck_coefficient_at_that_power_factor_microvolt_per_K": {"300 K": -135, "600 K": -136, "900 K": -137}, "gap_of_these_bands_eV": 2.67}, "ground_state": {"method": "r²SCAN", "program": "dft", "energy_above_hull_meV_per_atom": 113, "magnetic_order": "none"}, "notes_on_the_results": {"notes": ["The bands have a gap of 2.67 eV, against a gap of 2.67 eV without spin–orbit coupling.", "Within 0.3 eV of their bottom, the conduction bands have minima at Γ (one valley).", "A null Seebeck coefficient at one doping is where the Fermi level would lie over 0.5 eV beyond the gap, which wasn't calculated.", "The remaining notes are on the crystal's structure and ground state.", "The crystal lies 113 meV per atom above another structure of this formula, a measured one (COD 8101227) in space group C2/m."], "on_the_method": {"known_error": "In our only tests with gaps over 1 eV in r²SCAN, on three oxides and TiCoSb, whose gaps reach 2.2 eV, it fell short of all 14 measured coefficients, typically by a third."}}, "run_times": {"this_property": ["r²SCAN+SOC single point with band energies, 3 runs (22 atoms, 4×4×4 k-mesh): from 10 s (bands at 16 k-points) to 22 s (bands at 72 k-points) on 16 vCPUs (AMD EPYC), summing to 44 s.", "BoltzTraP2, band interpolation and Boltzmann transport (22 atoms, 11 bands, 64 irreducible k-points): 5 s on 4 vCPUs (Intel Xeon).", "BoltzTraP2, band interpolation and search for valleys (22 atoms, 11 bands, 64 irreducible k-points): 2 s on 4 vCPUs (Intel Xeon).", "Together these used 12 vCPU-minutes."]}}